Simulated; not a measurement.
{"formula": "Li2HfO3", "space_group": "C2/c", "property": "dielectric response", "method": {"name": "r²SCAN perturbation theory, at 0 K", "program": "dft", "known_error": "In our tests against measurements, in r²SCAN, electronic permittivities under 5, in transition metals' compounds, were typically 10% off (4 crystals), and static ones from 20 to 40 were 16% off (20, mostly measured at room temperature)."}, "notes": ["The indices and the reflectance, at normal incidence, hold well below the gap and above the vibrations, and the polarisability is by Clausius and Mossotti's relation. A single permittivity is a mean over directions, and the single index and the reflectance follow from the mean electronic permittivity. The principal indices are listed lowest first, and the birefringence is their spread.", "Tensors have x along a and y in the plane of a and b, and a Born tensor is that of the atom at its site's listed position, with a row for each direction of the field. An element's sites are numbered in the structure's order.", "The listed frequencies are harmonic, at Γ and transverse, with each degenerate set given once. Stability away from Γ wasn't calculated.", "The values leave out spin–orbit coupling.", "The remaining notes are on the crystal's structure and ground state.", "The gap in r²SCAN is typically 20 to 30% too narrow, by our tests."], "values": {"static_permittivity": 28.6, "electronic_permittivity": 3.72, "ionic_permittivity": 24.8, "refractive_index": 1.93, "principal_refractive_indices": [1.865, 1.926, 1.992], "birefringence": 0.127, "reflectance_below_the_gap": 0.1, "electronic_polarisability_Å3_per_formula_unit": 6.76, "static_permittivity_tensor": [[36.9, 0, -13.0], [0, 19.0, 0], [-13.0, 0, 29.9]], "electronic_permittivity_tensor": [[3.49, 0, -0.08], [0, 3.71, 0], [-0.08, 0, 3.95]], "born_charges_e": [{"site": "Li1", "mean": 1.1, "tensor": [[1.07, 0, -0.02], [0, 1.2, 0], [-0.01, 0, 1.02]]}, {"site": "Li2", "mean": 1.08, "tensor": [[1.28, 0, 0.07], [0, 0.94, 0], [0.01, 0, 1.01]]}, {"site": "Hf", "mean": 5.03, "tensor": [[4.17, 0, -0.13], [0, 5.1, 0], [-0.08, 0, 5.81]]}, {"site": "O1", "mean": -2.52, "tensor": [[-1.92, 0.82, -0.65], [0.82, -2.98, 1.2], [-0.72, 1.19, -2.65]]}, {"site": "O2", "mean": -2.34, "tensor": [[-2.3, 0.11, 0.37], [0.09, -2.13, 0.6], [0.4, 0.64, -2.6]]}], "infrared_active_frequencies_cm-1": [91, 181, 206, 232, 240, 262, 274, 308, 338, 344, 411, 431, 433, 483, 490, 517, 605, 755], "permittivity_that_each_adds": [8.57, 0.15, 4.59, 1.62, 2.23, 2.36, 2.38, 0.36, 0.35, 0.06, 0.65, 0.19, 0.02, 0.37, 0.28, 0.31, 0.31, 0.05], "other_optical_frequencies_cm-1": [85, 176, 179, 208, 275, 278, 340, 377, 386, 414, 469, 487, 494, 563, 587], "highest_polar_longitudinal_frequency_cm-1": 813}, "structure": {"cell": {"a": 5.363, "b": 8.967, "c": 5.359, "beta": 112.29}, "sites": [["Li", "4e", 0, 0.2407, 0.25], ["Li", "4e", 0, 0.9249, 0.25], ["Hf", "4e", 0, 0.5913, 0.25], ["O", "4c", 0.25, 0.25, 0], ["O", "8f", 0.2298, 0.4243, 0.5135]], "relaxed_in": "r²SCAN", "starting_structure": "a calculated one from the Materials Cloud three-dimensional crystals database, as copied in the data set Massive Atomic Diversity"}, "ground_state": {"method": "r²SCAN", "program": "dft", "energy_above_hull_meV_per_atom": 0, "magnetic_order": "none"}, "notes_on_the_results": {"notes": ["Of the 24.8 that the ions add to the mean permittivity, 8.57 comes from the vibration at 91 cm⁻¹ (kinetic energy 90% Li), 4.59 from that at 206 cm⁻¹ (67% O and 29% Li) and 2.38 from that at 274 cm⁻¹ (87% O). The polar vibrations' mean frequency, weighted by what each adds and taken over inverse squares, is 138 cm⁻¹.", "The lowest optical vibration's kinetic energy is 63% Hf and 33% Li, and the highest one's 100% O.", "The structure's symmetry forbids piezoelectricity."]}, "run_times": {"this_property": ["r²SCAN DFPT Γ-point phonons, permittivity and Born charges with their ground state (12 atoms, 84 k-points, further k-points of its own for the field's response): 33 s on 4 vCPUs (AMD EPYC 9R45)."]}}